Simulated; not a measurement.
{"formula": "PbTe", "space_group": "Fm-3m", "property": "point defect", "of": {"defect": "Tl on Pb's site"}, "method": {"name": "r²SCAN+rVV10 supercell at one k-point, searched from several starting structures in PBEsol, corrected for its size, and set against HSE06's band edges", "program": "VASP 6.6.1, with our DFT code for the band edges and the permittivity, and pydefect 0.10.1 for the correction", "known_error": "Twenty-four acceptors' levels were 0.26 eV from measured ones on average, and mostly too deep, and localised holes were up to 0.8 eV too deep; formation energies were 0.5 eV off for Schottky and Frenkel pairs, nearly all in halides, and a like calculation of neutral oxygen vacancies was 0.8 eV off."}, "notes": ["Spin–orbit coupling is left out, and could move a level in the 6p shell of Tl by half an eV or more, though hardly one in its 6s shell.", "The remaining notes are on the crystal's structure and ground state.", "The ground state's two gaps alone don't show whether spin–orbit coupling has inverted the bands.", "Without spin–orbit coupling, the gap in r²SCAN+rVV10 of a compound of Pb, Bi or Po can be far wider than the real one, as it is in PbTe and Bi₂Te₃.", "With spin–orbit coupling a gap in r²SCAN+rVV10 is usually too narrow, unless the bands are inverted, so it needn't be nearer the real one than the gap without."], "caution": "Some of these results are doubtful; see the notes after them.", "values": {"host_band_gap_eV": 1.15, "stable_charges": [0, -1], "further_charges_may_be_stable": true, "transition_levels": [{"charges": "0/-1", "above_valence_band_eV": 0.04, "below_conduction_band_eV": 1.11}], "formation_energy_with_fermi_level_at_valence_band_top_eV": {"+1": 0.55, "0": 0.36, "-1": 0.4}, "formation_energy_with_fermi_level_in_mid_gap_eV": -0.17, "growth_for_these_energies": {"favours_the_defect": "most", "chemical_potentials_from_elements_at_0_K_eV": {"Tl": -0.55, "Pb": -0.98}, "in_equilibrium_with": ["solid TlTe from the Materials Project"]}, "unpaired_electrons": {"0": 1, "-1": 0}}, "structure": {"cell": {"a": 6.49}, "sites": [["Pb", "4a", 0, 0, 0], ["Te", "4b", 0.5, 0.5, 0.5]], "relaxed_in": "r²SCAN+rVV10", "starting_structure": "a calculated one from the Materials Project"}, "ground_state": {"method": "r²SCAN+rVV10", "program": "our DFT code", "energy_above_hull_meV_per_atom": 0, "magnetic_order": "none"}, "repeats": [{"of": "the study of a defect", "report": ["With r²SCAN+rVV10, our DFT code recomputed the charge states that are stable or nearly so, on VASP's structures, with its own PAW files and elemental energies. The conditions of growth, the permittivity and HSE06's shift of the band edges weren't recomputed. Our DFT code's orbitals weren't examined, so VASP's runs decide which states count, and which of them move with a band edge. VASP's values are in brackets. Counting from the valence-band top, it has (0/−1) at 0.04 eV (0.04 eV). The defect's formation energy in mid-gap is −0.18 eV (−0.17 eV).", "VASP finds no donor level, and the states that our DFT code repeated give none.", "The repeat doesn't remove any doubt that the notes give."], "run_times": {"this_calculation": ["Our DFT code, r²SCAN+rVV10 single point, 4 runs (54 atoms, 1 k-point): from 15 s to 53 s (charged cell) on 4 vCPUs (AMD EPYC), summing to 2.7 min.", "Our DFT code, r²SCAN+rVV10 single point (54 atoms, 1 k-point, spin-polarised): 27 s on 16 vCPUs (AMD EPYC).", "pydefect, finite-size charge corrections, 3 runs: 2 s each on 4 vCPUs (AMD EPYC), summing to 6 s.", "Our DFT code, r²SCAN+rVV10 single point with band energies, 3 runs (2 atoms, 7×7×7 k-mesh): from 4 s (bands at 26 k-points) to 6 s (bands at 37 k-points) on 4 vCPUs (AMD EPYC), summing to 15 s.", "Together these used 19 vCPU-minutes."]}}], "notes_on_the_results": {"notes": ["Charges from +1 to −1 were calculated, in a supercell of 54 atoms whose images lie 13.8 Å apart. There, at one mean-value k-point, away from Γ, VASP relaxed six defect structures with PBEsol, and then, with r²SCAN+rVV10, the best at each charge that the defect held. A relaxation stops, often at its first step in the second functional, once it is predicted to gain under 4 meV more in the first or 8 meV in the second, and that gain is counted. One that runs out of steps may have up to 50 meV left. The size correction (after Kumagai and Oba) uses a static permittivity of over 200.", "Aligned by the mean electrostatic potential, HSE06's valence-band top lies 0.13 eV below r²SCAN+rVV10's, and its conduction-band bottom 0.01 eV above r²SCAN+rVV10's, whose gap is 1.02 eV with the supercell's settings. These values leave out spin–orbit coupling, which narrows the ground state's gap by 0.93 eV. Unless it is said below, a deep level stays put while those edges move, so its depth changes by that edge's shift.", "At the level (0/−1) the hole is localised on and around one Tl (one with 6 Te neighbours), though it is at the point of spreading. Its energy is taken from the orbital that it empties, in the distorted cell with that orbital filled, since r²SCAN would spread it out, and moves with the valence-band top from r²SCAN to HSE06. In our tests holes that spread this far over their neighbours came out 0.2 to 0.3 eV too deep in a cell of the usual size. So this acceptor may really be shallow. It isn't known whether the defect can turn positive, since no starting structure put a second hole into the first one's distortion.", "At a charge of −1, it has 6 Te at 3.33 Å, where Pb had 6 Te at 3.25 Å. At a charge of 0 the defect has the localised hole. 19% of its orbital is on one Tl, with 37% in all on five Te, up to 9.7 Å away. The Tl's 6 bonds to Te, of 3.33 Å, shorten by 0.07 Å.", "These further numbers aren't settled. The distortion that traps the hole costs 0.12 eV, so that its light would peak at 0.99 eV.", "With the Fermi level less than 0.75 eV below the conduction-band bottom its energy is below zero, so it would form until it had pushed the Fermi level back.", "At a charge of +1, where it isn't stable, the last carriers may be the band's own, which only so small a cell holds near the defect. Only the nearest neighbours are listed, so longer bonds may be left out.", "The remaining notes are on the crystal's structure and ground state.", "The crystal's relaxation began in space group Pnma with 8 atoms in the primitive cell, and ended within 0.03 Å of the higher symmetry of space group Fm-3m."]}, "run_times": {"this_property": ["Our DFT code, r²SCAN single point, 2 runs (2 atoms): 5 s (5×5×5 k-mesh) and 5 s (8×8×8 k-mesh) on 4 vCPUs (AMD EPYC).", "Our DFT code, r²SCAN single point with band energies, 3 runs (2 atoms): from 5 s (7×7×7 k-mesh, bands at 4 k-points) to 6 s (5×5×5 k-mesh, bands at 13 k-points) on 4 vCPUs (AMD EPYC), summing to 17 s.", "Our DFT code, HSE06 single point with band energies (2 atoms, 6×6×6 k-mesh, bands at 1 k-point): 8 s on 16 vCPUs (AMD EPYC).", "Our DFT code, r²SCAN DFPT Γ-point phonons, permittivity and Born charges with their ground state (2 atoms, 7×7×7 k-mesh, 11×11×11 k-mesh for the density and further k-points of its own for the field's response): 56 s on 4 vCPUs (AMD EPYC).", "Our DFT code, r²SCAN DFPT Γ-point phonons with their ground state (2 atoms, 11×11×11 k-mesh): 16 s on 4 vCPUs (AMD EPYC).", "pydefect, finite-size charge corrections, 9 runs: 1 to 2 s each on 4 vCPUs (AMD EPYC), summing to 17 s.", "Its runs, timed or not, include those on the perfect crystal, and any on an element, but not those behind its hull of competing phases."]}}